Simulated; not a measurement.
{"formula": "Mo", "space_group": "Im-3m", "property": "relaxed structure and ground state", "method": {"name": "r²SCAN0", "program": "dft", "in_general": "The crystal is relaxed with density functional theory in a plane-wave PAW code, using r²SCAN0, a hybrid of r²SCAN with a quarter of exact exchange, with spin. DFT starts from a learned potential's guess (PET-MAD or PET-OMat) where that lies near the starting structure, and from the starting structure too where the guess goes far. A few collinear magnetic orders are tried wherever a moment survives, and the relaxation keeps the starting symmetry unless such an order lowers it. All this is at 0 K, for perfectly ordered crystals, without zero-point energy, spin–orbit coupling, a Hubbard U or long-range dispersion forces. Here r²SCAN relaxes each crystal first and searches its magnetic orders. r²SCAN0 then relaxes it again on a coarser k-mesh, and its energy is corrected to the usual mesh by the change that r²SCAN shows between the two. In HSE06, where we tested it, that leaves an error of about 2 meV per atom in an insulator, and up to 20 in a metal. Where both functionals give a crystal no moments and a gap of over 0.15 eV, and r²SCAN shows that the coarser mesh displaces its structure, that is corrected in the same way."}, "notes": ["r²SCAN0 began from r²SCAN's result, and ran on a coarser k-mesh. Its energy is corrected to the usual mesh by the change that r²SCAN shows between the two, which in a metal leaves it uncertain by 5 to 20 meV per atom."], "structure": {"cell": {"a": 3.135}, "sites": [["Mo", "2a", 0, 0, 0]], "relaxed_in": "r²SCAN0", "starting_structure": "a measured one from the Crystallography Open Database", "before_relaxation": {"space_group": "Im-3m", "cell": {"a": 3.146}, "sites": [["Mo", "2a", 0, 0, 0]]}}, "values": {"volume_Å3_per_atom": 15.4, "density_g_per_cm3": 10.35, "formation_energy_eV_per_atom": 0.0, "band_gap_eV": 0.0, "magnetic_order": "none"}, "measured": ["Measured at an unlisted temperature: a = 3.146 Å (Bernuy-Lopez et al., Chemistry of Materials, 2007; COD 4001313). The relaxed volume is 1.1% smaller."], "notes_on_the_results": {"notes": ["Relaxed Mo: space group Im-3m, 1 atom in the primitive cell, 15.40 Å³ per atom, 10.35 g/cm³", "Neighbours: Mo has 14 Mo (8 at 2.71 and 6 at 3.13 Å).", "Formation energy: 0.000 eV per atom, from bcc Mo (space group Im-3m).", "Magnetism: no moments. No lower state with moments came from a search in r²SCAN, or from a start with high spins in r²SCAN0.", "r²SCAN had relaxed the crystal to 15.64 Å³ per atom.", "Band gap (r²SCAN0): none, so it is a metal."]}, "run_times": {"this_calculation": ["r²SCAN single point, 7 runs (1 atom): from 1 s (15×15×15 k-mesh, light settings) to 4 s (15×15×15 k-mesh, spin-polarised, light settings) on 4 vCPUs (Intel Xeon), summing to 14 s.", "r²SCAN relaxation, 2 runs (1 atom): 9 s (18×18×18 k-mesh, 5 steps) and 11 s (24×24×24 k-mesh, 4 steps) on 4 vCPUs (Intel Xeon).", "r²SCAN0 single point, 3 runs (1 atom, 14×14×14 k-mesh): from 25 s to 89 s (spin-polarised) on 16 vCPUs (AMD EPYC), summing to 2.5 min.", "r²SCAN0 relaxation, with its SCF unconverged (1 atom, 14×14×14 k-mesh, spin-polarised): 3.1 min on 16 vCPUs (AMD EPYC).", "r²SCAN0 relaxation, 3 runs (1 atom, 14×14×14 k-mesh, 5 steps): from 3.7 min to 5.8 min (spin-polarised) on 16 vCPUs (AMD EPYC), summing to 13 min.", "Together these used 5.1 vCPU-hours."]}}